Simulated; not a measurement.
{"formula": "Ba3Pd8Pt", "space_group": "R-3m", "property": "electric field gradients and quadrupole couplings", "method": {"name": "r²SCAN", "program": "our DFT code", "known_error": "These runs use's own PAW data, which differ from the ground state's."}, "notes": ["The gradients are for atoms at rest. Vzz is the tensor's principal value of largest size. A coupling is the size of eQVzz/h, for the isotope's tabulated quadrupole moment Q (Stone, IAEA, INDC(NDS)-0833, 2021). A site's number counts its element's sites in the structure's order.", "Spin–orbit coupling is left out, which can move the gradients at and beside Pt. In our tests it moved some heavy elements' by next to nothing, and Bi's in Bi₂Se₃ by over half.", "We haven't compared a gradient at Pt with measurement, so the known error doesn't cover it."], "caution": "Some of these results are doubtful; see the notes after them.", "values": {"sites": {"Ba1": {"Vzz_1e21_V_per_m2": 13.1, "asymmetry": 0.0, "isotope": "137Ba", "quadrupole_coupling_size_MHz": 74.7, "highest_NQR_line_MHz": 37.4}, "Ba2": {"Vzz_1e21_V_per_m2": 2.46, "asymmetry": 0.0, "isotope": "137Ba", "quadrupole_coupling_size_MHz": 14.0, "highest_NQR_line_MHz": 7.01}, "Pd1": {"Vzz_1e21_V_per_m2": -5.73, "asymmetry": 0.0, "isotope": "105Pd", "quadrupole_coupling_size_MHz": 91.5, "highest_NQR_line_MHz": 27.4}, "Pd2": {"Vzz_1e21_V_per_m2": -9.27, "asymmetry": 0.27, "isotope": "105Pd", "quadrupole_coupling_size_MHz": 148, "highest_NQR_line_MHz": 43.7}, "Pt": {"Vzz_1e21_V_per_m2": -26.6, "asymmetry": 0.0, "Vzz_axis": "along c"}}}, "structure": {"cell": {"a": 5.597, "c": 27.009}, "sites": [["Ba", "3a", 0, 0, 0], ["Ba", "6c", 0, 0, 0.1396], ["Pd", "6c", 0, 0, 0.3318], ["Pd", "18h", 0.1666, 0.8334, 0.4158], ["Pt", "3b", 0, 0, 0.5]], "relaxed_in": "r²SCAN", "starting_structure": "a guess, made by putting other elements into another crystal's structure, and relaxing or resizing it with learned potentials"}, "ground_state": {"method": "r²SCAN", "program": "our DFT code", "energy_above_hull_meV_per_atom": 0, "magnetic_order": "none"}, "notes_on_the_results": {"notes": ["By Löwdin's projections in our DFT code, Pt's d orbitals hold 9.07 electrons, and dxy + dx²−y² − (dxz + dyz)/2 − dz² is +0.15, with z along the axis of Vzz. These counts move charge from anions to cations, so they compare only between sites with like neighbours, and to about 0.03 electron. A positive imbalance makes Vzz more positive, but uneven p orbitals, which aren't counted, often outweigh it.", "The gradient at Pd1, Pd2 and Pt is what is left of large parts that cancel. In our repeats of gradients over 0.3 × 10²¹ V/m² that passed our other checks, our DFT code's and VASP's sizes differed by over a quarter at 3 of 36 sites of Pd.", "At Ba1, Ba2, Pd1 and Pd2, a coarser mesh of k-points may change the gradient by up to a quarter, or by 0.04 × 10²¹ V/m² where it is small."]}, "run_times": {"this_property": ["Our DFT code, r²SCAN single point with electric field gradients (12 atoms, 864 k-points): 2.1 min on 4 vCPUs (Intel Xeon).", "Our DFT code, r²SCAN single point with electric field gradients on a coarser k-mesh as a check (12 atoms, 392 k-points): 43 s on 4 vCPUs (Intel Xeon).", "Our DFT code, r²SCAN single point (12 atoms, 392 k-points): 39 s on 4 vCPUs (AMD EPYC).", "Together these used 14 vCPU-minutes."]}}